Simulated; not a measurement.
{"formula": "Ca2Pt3O8", "space_group": "R-3m", "property": "phonon spectrum", "method": {"name": "harmonic phonons by finite displacements in r²SCAN", "program": "The DFT code for the forces and phonopy 4.13 for the interpolation, with our own scripts for the force constants and sums", "known_error": "In our tests of r²SCAN on insulators without moments, the highest optical frequency at Γ, without any longitudinal shift, was typically 1.3% from the measured one (91 crystals) and the entropy at 298 K 1.2% (62), with nine in ten within about 6 and 4%, but one soft polar mode was 30% too low."}, "notes": ["The force constants are from frozen waves at 4 distinct wavevectors, on a superlattice that is at least 12 Å across.", "The LO–TO splitting is from Born charges and ε∞ found by perturbation theory with r²SCAN.", "The optical frequencies at Γ are without the shift of the longitudinal modes.", "The sums over the modes are given whether or not the crystal survives to each temperature, and leave out anharmonicity and thermal expansion.", "An instability between the calculated wavevectors could be missed, as could a weak one to a uniform strain.", "The Debye temperature is that of a Debye spectrum with the same mean frequency, and can lie far from the usual one, which rests on the sound waves.", "The dispersion's lines are in the reciprocal axes of the conventional cell, and run from Γ up to the wave that doubles the primitive cell. A point with * is interpolated, which is least sure for the lowest branches, and can make a real mode imaginary. At ζ = 0 the longitudinal modes have their shift for that direction.", "Wavevectors q are in the reciprocal axes of the conventional cell.", "The values leave out spin–orbit coupling.", "The remaining notes are on the crystal's structure and ground state.", "In our tests on compounds of Rh, Ir, Pd, Pt or Au with oxygen or a halogen, the gap in r²SCAN was typically 30 to 50% narrower than HSE06's, which may itself be too wide."], "caution": "The crystal's structure or ground state is in some doubt; see the notes after the results.", "values": {"has_imaginary_modes": false, "highest_frequency_cm-1": 662, "optical_frequencies_at_gamma_cm-1": [131, 154, 154, 194, 194, 207, 234, 253, 253, 253, 253, 271, 271, 302, 390, 390, 391, 438, 469, 493, 503, 503, 528, 528, 537, 537, 546, 558, 558, 578, 589, 589, 594, 594, 596, 623], "highest_longitudinal_frequency_at_gamma_cm-1": 661, "frequencies_at_zone_boundary_cm-1": {"q = (0, 0, 3/2)": [53, 53, 105, 128, 143, 143, 148, 148, 189, 217, 217, 261, 279, 279, 296, 297, 297, 393, 393, 429, 435, 462, 481, 486, 486, 529, 529, 533, 533, 550, 561, 561, 583, 583, 590, 614, 614, 628, 662], "q = (0, 1/2, 1)": [64, 83, 104, 135, 142, 144, 175, 179, 192, 193, 223, 228, 254, 264, 274, 303, 338, 350, 390, 404, 421, 475, 486, 499, 522, 525, 527, 528, 550, 557, 559, 576, 583, 591, 610, 614, 620, 620, 634], "q = (1/2, 0, 1/2)": [84, 86, 87, 111, 138, 150, 186, 190, 197, 211, 221, 226, 244, 261, 281, 308, 329, 347, 390, 406, 419, 484, 494, 508, 522, 522, 532, 533, 545, 551, 554, 570, 589, 597, 600, 601, 610, 626, 629]}, "dispersion_cm-1": {"(ζ, 0, 0)": {"ζ = 0": [0, 0, 0, 131, 154, 154, 194, 198, 207, 234, 253, 253, 253, 258, 271, 271, 302, 390, 391, 392, 438, 469, 493, 503, 511, 528, 528, 537, 546, 558, 558, 578, 580, 589, 594, 594, 596, 623, 648], "ζ = 3/4*": [67, 72, 96, 120, 130, 143, 170, 179, 196, 214, 220, 246, 257, 269, 286, 306, 307, 377, 394, 407, 430, 473, 487, 495, 505, 520, 536, 543, 546, 554, 562, 564, 573, 589, 594, 612, 615, 625, 645], "ζ = 3/2": [64, 83, 104, 135, 142, 144, 175, 179, 192, 193, 223, 228, 254, 264, 274, 303, 338, 350, 390, 404, 421, 475, 486, 499, 522, 525, 527, 528, 550, 557, 559, 576, 583, 591, 610, 614, 620, 620, 634]}, "(ζ, ζ, 0)": {"ζ = 0": [0, 0, 0, 131, 154, 154, 194, 198, 207, 234, 253, 253, 253, 258, 271, 271, 302, 390, 391, 392, 438, 469, 493, 503, 511, 528, 528, 537, 546, 558, 558, 578, 580, 589, 594, 594, 596, 623, 648], "ζ = 1/3*": [86, 89, 102, 128, 129, 143, 160, 187, 203, 210, 229, 231, 244, 256, 272, 314, 336, 341, 389, 411, 412, 483, 505, 506, 521, 527, 530, 534, 538, 553, 559, 563, 589, 600, 603, 604, 615, 616, 632], "ζ = 1/2": [64, 83, 104, 135, 142, 144, 175, 179, 192, 193, 223, 228, 254, 264, 274, 303, 338, 350, 390, 404, 421, 475, 486, 499, 522, 525, 527, 528, 550, 557, 559, 576, 583, 591, 610, 614, 620, 620, 634]}, "(0, 0, ζ)": {"ζ = 0": [0, 0, 0, 131, 154, 154, 194, 194, 207, 253, 253, 253, 253, 271, 271, 274, 317, 390, 390, 391, 453, 469, 493, 503, 503, 528, 528, 537, 537, 546, 558, 558, 580, 589, 589, 594, 594, 623, 661], "ζ = 3/4*": [30, 30, 71, 130, 149, 149, 172, 172, 198, 226, 226, 268, 268, 272, 292, 292, 303, 391, 391, 408, 447, 466, 487, 494, 494, 529, 529, 535, 535, 549, 560, 560, 583, 583, 585, 606, 606, 626, 661], "ζ = 3/2": [53, 53, 105, 128, 143, 143, 148, 148, 189, 217, 217, 261, 279, 279, 296, 297, 297, 393, 393, 429, 435, 462, 481, 486, 486, 529, 529, 533, 533, 550, 561, 561, 583, 583, 590, 614, 614, 628, 662]}}, "density_of_states": {"bin_width_cm-1": 40, "percent_of_modes": [1, 3, 5, 7, 7, 7, 8, 5, 2, 4, 5, 1, 9, 14, 10, 10, 1]}, "mean_frequency_cm-1": 383, "mean_frequency_by_element_cm-1": {"Ca": 233, "Pt": 200, "O": 488}, "debye_temperature_of_the_mean_frequency_K": 734, "widest_gap_cm-1": 9, "branch_groups": [{"branches": 21, "range_cm-1": [0, 453], "kinetic_energy_percent": {"Pt": 38, "O": 34, "Ca": 28}}, {"branches": 18, "range_cm-1": [462, 662], "kinetic_energy_percent": {"O": 94}}], "zero_point_energy_meV_per_atom": 71.2, "vibrational_free_energy_meV_per_atom": {"50 K": 71, "100 K": 70, "200 K": 62, "298 K": 47, "600 K": -33, "1000 K": -193}, "vibrational_entropy_J_per_K_mol_atoms": {"50 K": 1.2, "100 K": 4.1, "200 K": 11.1, "298 K": 17.6, "600 K": 32.3, "1000 K": 44.4}, "isochoric_heat_capacity_J_per_K_mol_atoms": {"50 K": 2.4, "100 K": 6.6, "200 K": 14.0, "298 K": 18.4, "600 K": 23.0, "1000 K": 24.2}, "isochoric_specific_heat_at_298_K_J_per_g_K": 0.302, "mean_on_site_force_constant_N_per_m": {"Ca": 142, "Pt": 675, "O": 241}, "rms_displacement_along_one_axis_at_298_K_Å": {"Ca": 0.08, "Pt": 0.063, "O": 0.08}, "rms_displacement_along_one_axis_at_0_K_Å": {"Ca": 0.045, "Pt": 0.026, "O": 0.051}, "rms_displacement_by_axis_at_298_K_Å": {"Ca": {"c": 0.087, "perpendicular to c": 0.077}, "Pt": {"c": 0.076, "perpendicular to c": 0.055}, "O": {"c": 0.088, "perpendicular to c": 0.076}}}, "structure": {"cell": {"a": 6.223, "c": 15.366}, "sites": [["Ca", "6c", 0, 0, 0.3548], ["Pt", "9d", 0.5, 0, 0.5], ["O", "6c", 0, 0, 0.1045], ["O", "18h", 0.149, 0.851, 0.2377]], "relaxed_in": "r²SCAN", "starting_structure": "a measured one from the Crystallography Open Database"}, "ground_state": {"method": "r²SCAN", "program": "dft", "energy_above_hull_meV_per_atom": 0, "magnetic_order": "none"}, "notes_on_the_results": {"notes": ["The zone's boundary is listed only where a wave doubles the cell. The softest mode there has 84% of its kinetic energy on Pt and 16% on O, and moves the atoms mostly perpendicular to c.", "The remaining notes are on the crystal's structure and ground state.", "Learned potentials relaxed some other structures of this formula and put them higher, and DFT didn't calculate them, so one may still be lower."]}, "run_times": {"this_property": ["r²SCAN single point, 13 runs (13 atoms, 128 k-points): 18 to 81 s each on 4 vCPUs, summing to 8.2 min.", "r²SCAN single point, 30 runs (26 atoms, 64 k-points): 15 to 23 s each on 16 vCPUs (AMD EPYC), summing to 9.3 min.", "r²SCAN DFPT permittivity and Born charges with their ground state (13 atoms, 108 k-points, further k-points of its own for the field's response): 18 s on 16 vCPUs (AMD EPYC).", "phonopy, phonon spectrum and thermal properties from given force constants (13 atoms): 4 s on 4 vCPUs (AMD EPYC).", "phonopy, phonon density of states from given force constants (13 atoms): 3 s on 4 vCPUs (AMD EPYC).", "phonopy, phonon dispersion from given force constants (13 atoms): 2 s on 4 vCPUs (AMD EPYC).", "Together these used 3.1 vCPU-hours."]}}